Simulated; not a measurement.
{"formula": "BaPd2As2", "space_group": "I4/mmm", "property": "formation and cohesive energy", "units": {"formation energy": "eV per atom", "cohesive energy": "eV per atom"}, "notes": ["These energies are for 0 K, without zero-point motion, and without spin–orbit coupling unless their method names it.", "The starting structure is a calculated one from the Materials Project, with 5 atoms in the primitive cell.", "A method without structure_from relaxed the crystal itself. Its time sums all of its runs on this crystal, with any search of magnetic orders. A method with structure_from starts from that ground state, whose runs its time leaves out, and so does one with relaxed_again_from, which then relaxes the crystal by its own method. Runs on elements and free atoms, which many crystals share, are mostly left out too. Machines differ, so like runs' times can differ severalfold. K-points are counted before symmetry."], "calculated": {"the local density approximation": [{"method": "LDA", "program": "our DFT code", "notes": ["Its PAW files were made for PBE, and in tests two programs' LDA formation energies typically differed by 0.01 eV per atom, and by 0.02 in oxides."], "values": {"formation energy": -0.803}, "vCPU_hours": 0.12, "longest_run": "Our DFT code, LDA single point with band energies (5 atoms, 512 k-points, bands at 199 k-points): 24 s on 4 vCPUs (Intel Xeon)"}], "GGAs": [{"method": "AM05", "program": "VASP 6.6.1", "values": {"formation energy": -0.771}}, {"method": "BLYP", "program": "our DFT code", "values": {"formation energy": -0.705}, "vCPU_hours": 0.29, "longest_run": "Our DFT code, BLYP single point (10 atoms, 128 k-points, spin-polarised, light settings): 31 s on 4 vCPUs (Intel Xeon)", "notes_on_the_results": {"notes": ["Its formation energy is from bcc Ba (space group Im-3m), fcc Pd (space group Fm-3m, ferromagnetic in BLYP, unlike the real metal) and grey As (space group R-3m)."]}}, {"method": "PBE", "program": "our DFT code", "values": {"formation energy": -0.761}, "vCPU_hours": 0.13, "longest_run": "Our DFT code, PBE single point with band energies (5 atoms, 400 k-points, bands at 199 k-points): 37 s on 4 vCPUs (Intel Xeon)"}, {"method": "PBEsol", "program": "our DFT code", "values": {"formation energy": -0.788}, "vCPU_hours": 0.13, "longest_run": "Our DFT code, PBEsol single point with band energies (5 atoms, 512 k-points, bands at 199 k-points): 25 s on 4 vCPUs (Intel Xeon)"}, {"method": "revPBE", "program": "our DFT code", "values": {"formation energy": -0.718}, "vCPU_hours": 0.12, "longest_run": "Our DFT code, revPBE single point with band energies (5 atoms, 400 k-points, bands at 199 k-points): 33 s on 4 vCPUs (Intel Xeon)", "notes_on_the_results": {"notes": ["Its formation energy is from bcc Ba (space group Im-3m), fcc Pd (space group Fm-3m, ferromagnetic in revPBE, unlike the real metal) and grey As (space group R-3m)."]}}, {"method": "RPBE", "program": "our DFT code", "values": {"formation energy": -0.705}, "vCPU_hours": 0.12, "longest_run": "Our DFT code, RPBE single point with band energies (5 atoms, 400 k-points, bands at 184 k-points): 32 s on 4 vCPUs (Intel Xeon)", "notes_on_the_results": {"notes": ["Its formation energy is from bcc Ba (space group Im-3m), fcc Pd (space group Fm-3m, ferromagnetic in RPBE, unlike the real metal) and grey As (space group R-3m)."]}}], "GGAs with dispersion forces": [{"method": "BEEF-vdW", "program": "VASP 6.6.1", "values": {"formation energy": -0.735}, "notes_on_the_results": {"notes": ["Its formation energy is from bcc Ba (space group Im-3m), fcc Pd (space group Fm-3m, ferromagnetic in BEEF-vdW, unlike the real metal) and grey As (space group R-3m)."]}}, {"method": "optB86b-vdW", "program": "VASP 6.6.1", "values": {"formation energy": -0.781}, "notes_on_the_results": {"notes": ["Its formation energy is from bcc Ba (space group Im-3m), fcc Pd (space group Fm-3m, ferromagnetic in optB86b-vdW, unlike the real metal) and grey As (space group R-3m)."]}}, {"method": "optB88-vdW", "program": "VASP 6.6.1", "values": {"formation energy": -0.781}, "notes_on_the_results": {"notes": ["Its formation energy is from bcc Ba (space group Im-3m), fcc Pd (space group Fm-3m, ferromagnetic in optB88-vdW, unlike the real metal) and grey As (space group R-3m)."]}}, {"method": "PBE+D3", "program": "our DFT code", "values": {"formation energy": -0.764}, "vCPU_hours": 0.13, "longest_run": "Our DFT code, PBE+D3 single point with band energies (5 atoms, 512 k-points, bands at 199 k-points): 37 s on 4 vCPUs (Intel Xeon)"}, {"method": "rev-vdW-DF2", "program": "VASP 6.6.1", "values": {"formation energy": -0.775}, "notes_on_the_results": {"notes": ["Its formation energy is from bcc Ba (space group Im-3m), fcc Pd (space group Fm-3m, ferromagnetic in rev-vdW-DF2, unlike the real metal) and grey As (space group R-3m)."]}}, {"method": "revPBE+D3", "program": "our DFT code", "values": {"formation energy": -0.726}, "vCPU_hours": 0.11, "longest_run": "Our DFT code, revPBE+D3 single point with band energies (5 atoms, 512 k-points, bands at 199 k-points): 37 s on 4 vCPUs (Intel Xeon)"}, {"method": "rVV10", "program": "VASP 6.6.1", "values": {"formation energy": -0.727}, "notes_on_the_results": {"notes": ["Its formation energy is from bcc Ba (space group Im-3m), fcc Pd (space group Fm-3m, ferromagnetic in rVV10, unlike the real metal) and grey As (space group R-3m)."]}}, {"method": "vdW-DF-cx", "program": "VASP 6.6.1", "values": {"formation energy": -0.787}}, {"method": "vdW-DF2", "program": "VASP 6.6.1", "values": {"formation energy": -0.695}, "notes_on_the_results": {"notes": ["Its formation energy is from bcc Ba (space group Im-3m), fcc Pd (space group Fm-3m, ferromagnetic in vdW-DF2, unlike the real metal) and grey As (space group R-3m)."]}}, {"method": "vdW-DF3-opt2", "program": "VASP 6.6.1", "values": {"formation energy": -0.778}, "notes_on_the_results": {"notes": ["Its formation energy is from bcc Ba (space group Im-3m), fcc Pd (space group Fm-3m, ferromagnetic in vdW-DF3-opt2, unlike the real metal) and grey As (space group R-3m)."]}}], "meta-GGAs": [{"method": "LAK", "program": "VASP 6.6.1", "values": {"formation energy": -0.744}, "notes_on_the_results": {"notes": ["Its formation energy is from bcc Ba (space group Im-3m), fcc Pd (space group Fm-3m, ferromagnetic in LAK, unlike the real metal) and grey As (space group R-3m)."]}}, {"method": "MS2", "program": "VASP 6.6.1", "values": {"formation energy": -0.777}, "notes_on_the_results": {"notes": ["Its formation energy is from bcc Ba (space group Im-3m), fcc Pd (space group Fm-3m, ferromagnetic in MS2, unlike the real metal) and grey As (space group R-3m)."]}}, {"method": "revTPSS", "program": "VASP 6.6.1", "notes": ["In our tests this functional took one or more elements, which it isn't run on, to energies that seem too low by over 0.1 eV per atom. A compound could do the same."], "values": {"formation energy": -0.758}, "notes_on_the_results": {"notes": ["Its formation energy is from bcc Ba (space group Im-3m), fcc Pd (space group Fm-3m, ferromagnetic in revTPSS, unlike the real metal) and grey As (space group R-3m)."]}}, {"method": "r²SCAN", "program": "our DFT code", "values": {"formation energy": -0.828, "cohesive energy": 4.02}, "vCPU_hours": 0.11, "longest_run": "Our DFT code, r²SCAN relaxation (5 atoms, 864 k-points, 4 steps): 17 s on 4 vCPUs (AMD EPYC)", "notes_on_the_results": {"notes": ["Its formation energy is from bcc Ba (space group Im-3m), fcc Pd (space group Fm-3m, ferromagnetic in r²SCAN, unlike the real metal; the moments lower it by about 10 meV per atom) and black As (space group Cmce, not its usual form)."]}}, {"method": "r²SCAN", "program": "VASP 6.6.1", "values": {"formation energy": -0.831, "cohesive energy": 4.02}, "notes_on_the_results": {"notes": ["Its formation energy is from bcc Ba (space group Im-3m), fcc Pd (space group Fm-3m, ferromagnetic in r²SCAN, unlike the real metal; the moments lower it by about 10 meV per atom) and black As (space group Cmce, not its usual form)."]}}, {"method": "r²SCAN+D3", "program": "our DFT code", "values": {"formation energy": -0.84}, "vCPU_hours": 0.11, "longest_run": "Our DFT code, r²SCAN+D3 single point with band energies (5 atoms, 432 k-points, bands at 199 k-points): 25 s on 4 vCPUs (Intel Xeon)", "notes_on_the_results": {"notes": ["Its formation energy is from bcc Ba (space group Im-3m), fcc Pd (space group Fm-3m, ferromagnetic in r²SCAN+D3, unlike the real metal; the moments lower it by about 10 meV per atom) and grey As (space group R-3m)."]}}, {"method": "r²SCAN+D4", "program": "our DFT code", "values": {"formation energy": -0.831}, "vCPU_hours": 0.13, "longest_run": "Our DFT code, r²SCAN+D4 single point with band energies (5 atoms, 432 k-points, bands at 199 k-points): 42 s on 4 vCPUs (Intel Xeon)", "notes_on_the_results": {"notes": ["Its formation energy is from bcc Ba (space group Im-3m), fcc Pd (space group Fm-3m, ferromagnetic in r²SCAN+D4, unlike the real metal; the moments lower it by about 10 meV per atom) and grey As (space group R-3m)."]}}, {"method": "r²SCAN+rVV10", "program": "our DFT code", "values": {"formation energy": -0.841, "cohesive energy": 4.29}, "vCPU_hours": 0.12, "longest_run": "Our DFT code, r²SCAN+rVV10 single point with band energies (5 atoms, 432 k-points, bands at 199 k-points): 25 s on 4 vCPUs (Intel Xeon)", "notes_on_the_results": {"notes": ["Its formation energy is from bcc Ba (space group Im-3m), fcc Pd (space group Fm-3m, ferromagnetic in r²SCAN+rVV10, unlike the real metal; the moments lower it by about 10 meV per atom) and grey As (space group R-3m)."]}}, {"method": "SCAN", "program": "VASP 6.6.1", "values": {"formation energy": -0.848}, "notes_on_the_results": {"notes": ["Its formation energy is from bcc Ba (space group Im-3m), fcc Pd (space group Fm-3m, ferromagnetic in SCAN, unlike the real metal) and grey As (space group R-3m)."]}}], "hybrid functionals": [{"method": "B3LYP", "program": "our DFT code", "values": {"formation energy": -0.795}, "vCPU_hours": 20, "longest_run": "Our DFT code, B3LYP relaxation (5 atoms, 147 k-points, 6 steps): 56 min on 16 vCPUs (AMD EPYC)", "notes_on_the_results": {"notes": ["Its formation energy is from bcc Ba (space group Im-3m), fcc Pd (space group Fm-3m, ferromagnetic in the lowest state that our search found in B3LYP, unlike the real metal) and grey As (space group R-3m)."]}}, {"method": "HSE06", "program": "our DFT code", "values": {"formation energy": -0.865}, "vCPU_hours": 40, "longest_run": "Our DFT code, HSE06 relaxation (5 atoms, 147 k-points, 6 steps): 2.2 h on 16 vCPUs (Intel Xeon)", "notes_on_the_results": {"notes": ["Its formation energy is from bcc Ba (space group Im-3m), fcc Pd (space group Fm-3m, ferromagnetic in the lowest state that our search found in HSE06, unlike the real metal; the moments lower it by about 50 meV per atom) and grey As (space group R-3m)."]}}, {"method": "HSE06+D3", "program": "our DFT code", "values": {"formation energy": -0.931}, "vCPU_hours": 13, "longest_run": "Our DFT code, HSE06+D3 relaxation (5 atoms, 147 k-points, 6 steps): 47 min on 16 vCPUs (Intel Xeon)", "notes_on_the_results": {"notes": ["Its formation energy is from bcc Ba (space group Im-3m), fcc Pd (space group Fm-3m, ferromagnetic in the lowest state that our search found in HSE06+D3, unlike the real metal; the moments lower it by about 50 meV per atom) and grey As (space group R-3m)."]}}, {"method": "HSEsol", "program": "our DFT code", "values": {"formation energy": -0.905}, "vCPU_hours": 11, "longest_run": "Our DFT code, HSEsol relaxation (5 atoms, 147 k-points, 7 steps): 22 min on 16 vCPUs (AMD EPYC)", "notes_on_the_results": {"notes": ["Its formation energy is from bcc Ba (space group Im-3m), fcc Pd (space group Fm-3m, ferromagnetic in the lowest state that our search found in HSEsol, unlike the real metal) and black As (space group Cmce; HSEsol puts this form 19 meV per atom lower than grey As)."]}}, {"method": "PBE0", "program": "our DFT code", "values": {"formation energy": -0.871}, "vCPU_hours": 12, "longest_run": "Our DFT code, PBE0 relaxation (5 atoms, 147 k-points, 6 steps): 22 min on 16 vCPUs (AMD EPYC)", "notes_on_the_results": {"notes": ["Its formation energy is from bcc Ba (space group Im-3m), fcc Pd (space group Fm-3m, ferromagnetic in the lowest state that our search found in PBE0, unlike the real metal) and grey As (space group R-3m)."]}}, {"method": "r²SCAN0", "program": "our DFT code", "values": {"formation energy": -0.91}, "vCPU_hours": 20, "longest_run": "Our DFT code, r²SCAN0 relaxation (5 atoms, 147 k-points, 6 steps): 50 min on 16 vCPUs (AMD EPYC)", "notes_on_the_results": {"notes": ["Its formation energy is from bcc Ba (space group Im-3m), fcc Pd (space group Fm-3m, ferromagnetic in the lowest state that our search found in r²SCAN0, unlike the real metal) and grey As (space group R-3m)."]}}, {"method": "r²SCANh", "program": "our DFT code", "values": {"formation energy": -0.861}, "vCPU_hours": 19, "longest_run": "Our DFT code, r²SCANh relaxation (5 atoms, 147 k-points, 10 steps): 55 min on 16 vCPUs (Intel Xeon)", "notes_on_the_results": {"notes": ["Its formation energy is from bcc Ba (space group Im-3m), fcc Pd (space group Fm-3m, ferromagnetic in the lowest state that our search found in r²SCANh, unlike the real metal) and grey As (space group R-3m)."]}}]}, "without_a_value": [{"methods": ["OFR2 in VASP"], "why": "Our set-up doesn't run it."}]}